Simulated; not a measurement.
{"fragment": "B", "formula": "B", "face": "IrAl(110)", "about": "Part of a survey of atoms and small clusters of C, B, Si and P, some with N or O, which a precursor or co-reactant might leave in the thermal atomic layer deposition of IrAl on itself. The slab was cut from the crystal at rev-vdW-DF2's lattice (a = 3.006 Å), and is 6.5 Å thick, with its lowest 50% of atoms held and Al and Ir outermost. In rev-vdW-DF2 it had the lowest surface energy, by only 1 to 3%, of 8 endings of 5 low-index faces that aren't polar, each in its smallest cell, at chemical potentials midway between those of the film's equilibria with its two neighbouring solids. In rev-vdW-DF2's tests of this slab with Cl, CO and an adatom, a finer k-mesh than the energies' moved an energy of adsorption by up to 0.04 eV (2.2%), a wider cell (where the site was the same) by 0.02 eV (1.0%), and more held layers by 0.08 eV (4.1%), where the percentages are of those energies' mean size.", "method": "Plane-wave PAW DFT. rev-vdW-DF2 made the structures and vibrations, from starts that learned potentials proposed, and r²SCAN+rVV10, optB88-vdW and RPBE are single points on those structures. optB88-vdW is close kin to rev-vdW-DF2, so their agreement shows little, and RPBE has no dispersion, so it binds large fragments too weakly. A star marks what is adsorbed. Each fragment is alone in its cell on a clean face, where a film that grows is crowded and rough. Energies are electronic, with no zero-point energy unless they say so. The slab is Al32Ir32, with its lowest 32 atoms held, in a cell of 1.02 nm² by 20 Å, with a dipole correction. Its k-mesh is 2×2 shifted for structures and 3×3 for energies, which are extrapolated from a Gaussian smearing of 0.2 eV. Each energy had a search for lower electronic states. rev-vdW-DF2's also tested for a magnet, and the other methods have spin only where it found one. Free molecules and solids were relaxed in rev-vdW-DF2 too, in cells and meshes of their own, and each method has one cutoff for them and the slab. Atoms count as bonded within 1.22 times the sum of their covalent radii plus 0.1 Å, and hollows of different stacking aren't told apart. Wavenumbers are with the slab held still, so by the reduced mass the stretch of a bond to one of its atoms is too low, by up to about half where that atom is much the lighter.", "search": "The learned potential PET-MAD relaxed 32 starts, which were made by docking it at random sites. Another learned potential relaxed 48 more starts. DFT relaxed 2 of the proposed structures.", "known_errors": ["Against 9 binding energies of H, O and small molecules on Ru, Rh and Ir, derived from measurements, the mean absolute error was 0.33 eV (29% of the mean size) in rev-vdW-DF2, 0.49 (43%) in r²SCAN+rVV10, 0.33 (29%) in optB88-vdW and 0.29 (25%) in RPBE. In rev-vdW-DF2, all of them were too strong. RPBE's error is mostly that of NH₃ and two alkanes, which it binds too weakly or not at all. In rev-vdW-DF2, 7 differences between them of over 0.2 eV (0.61 on average) were 25% off, and 100% had the right sign. So rev-vdW-DF2 missed our pass mark (0.2 eV and 25%, with differences under 50% off and 85% right in sign). Trends between faces are barely tested. No measured case had a halogen, a precursor or a large ligand, or was on Mo or a compound.", "No measured case had B, Si, P, a bare cluster or a C–C scission, and the error in an energy of formation grows with each atom.", "A random 75 early fragments were searched again, about three times as hard and from another seed. In rev-vdW-DF2 that found a state over 0.1 eV lower (3% of a mean formation energy) in 6 of them, by at most 0.8 eV. The larger ones among them had had about 50 to 65 starts on PET-MAD, where later ones have 112."], "formation_energy_eV": {"reaction": "BH3(g) → B* + 1.5 H2(g)", "rev-vdW-DF2": -1.0, "r²SCAN+rVV10": -1.13, "optB88-vdW": -0.83, "RPBE": -0.79, "range": "0.34 eV, 36% of their mean size (0.30 eV without RPBE)", "signs": "agree"}, "in_rev-vdW-DF2": {"bonded": "B to 2 Al and 2 Ir", "bonds_to_the_slab_Å": {"B1–Ir(s)": [1.96, 1.96], "B1–Al(s)": [2.51, 2.51]}, "bader_charge_e": 0.12, "work_function_eV": {"clean": 5.22, "with_it": 5.17}, "d_band_centre_of_the_bonded_atoms_when_clean_eV": -1.69, "largest_move_of_a_slab_atom_Å": 0.11, "wavenumbers_cm-1": "227 585 641", "poses_and_their_eV_above_it_on_the_structures_mesh": [["B to 2 Al and 2 Ir", 0.0], ["B to 2 Al and 2 Ir", 0.5]], "structure_Å": "B1 0.00 0.00 1.12; Al(s) 1.82 -1.29 -0.02; Al(s) -1.82 1.29 -0.02; Ir(s) 0.86 1.21 -0.15; Ir(s) -0.86 -1.21 -0.15"}, "run_times": ["a search for a fragment's poses with the learned potential PET-MAD (65 atoms): 88 s on 16 vCPUs (Intel Xeon).", "relaxations with a learned potential, and not DFT (65 atoms): 4 s on one shared H100.", "rev-vdW-DF2 relaxation of a slab, 3 runs (64 to 65 atoms): 18 to 36 s each on 16 vCPUs (AMD EPYC, Intel Xeon).", "rev-vdW-DF2 single point on a slab, with a search for lower electronic states, 3 runs (64 to 65 atoms): 11 to 362 s each on 16 vCPUs (AMD EPYC, Intel Xeon).", "r²SCAN+rVV10 single point on a slab, with a search for lower electronic states, 2 runs (64 to 65 atoms): 68 to 74 s each on 16 vCPUs (AMD EPYC).", "optB88-vdW single point on a slab, with a search for lower electronic states, 2 runs (64 to 65 atoms): 19 to 85 s each on 16 vCPUs (AMD EPYC, Intel Xeon).", "RPBE single point on a slab, with a search for lower electronic states, 2 runs (64 to 65 atoms): 17 to 34 s each on 16 vCPUs (AMD EPYC, Intel Xeon).", "rev-vdW-DF2 force constants of an adsorbate by finite differences in the DFT code (65 atoms): 86 s on 16 vCPUs (AMD EPYC)."]}